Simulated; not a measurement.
{"formula": "Sc5HfN5", "space_group": "C2/m", "property": "band gap", "method": {"name": "HSE06, without phonons or spin–orbit coupling", "program": "dft", "known_error": "In our tests HSE06 closed several narrow gaps, of up to 0.3 eV, and an optical one of 0.75 eV. A zero can also be false where the real crystal has a lower symmetry."}, "notes": ["The calculation keeps the crystal's symmetry, so it could miss a gap that needs orbitals or charges to order, or atoms to pair."], "values": {"band_gap_eV": 0.0}, "structure": {"cell": {"a": 10.115, "b": 4.501, "c": 6.381, "beta": 108.59}, "sites": [["Sc", "2a", 0, 0, 0], ["Sc", "4i", 0.3229, 0, 0.1695], ["Sc", "4i", 0.3295, 0, 0.657], ["Hf", "2c", 0, 0, 0.5], ["N", "2d", 0, 0.5, 0.5], ["N", "4i", 0.1642, 0, 0.3331], ["N", "4i", 0.1649, 0, 0.8318]], "relaxed_in": "r²SCAN", "starting_structure": "a calculated one from the Alexandria database"}, "ground_state": {"method": "r²SCAN", "program": "dft", "energy_above_hull_meV_per_atom": 28, "band_gap_eV": 0.0, "band_gap_with_spin_orbit_eV": 0.0, "magnetic_order": "none"}, "run_times": {"this_property": ["HSE06 single point with band energies (11 atoms, 120 k-points, bands at 8 k-points): 99 s on 16 vCPUs (AMD EPYC)."]}}